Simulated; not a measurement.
{"title": "H₂(g) + Cl* → H* + HCl(g), at a surface Si atom on Cl-covered Si₀.₇₅Ge₀.₂₅(001)-2×1, strained to the lattice of Si (−1.0%)", "sort": "exchange with a surface group", "process": "epitaxy on Si₀.₇₅Ge₀.₂₅ from the vapour, or its doping, pretreatment or contamination", "equation": "H₂(g) + Cl* → H* + HCl(g)", "surface": "Cl-covered Si₀.₇₅Ge₀.₂₅(001)-2×1, strained to the lattice of Si (−1.0%): rows of dimers, eight to a cell. Each dangling bond bears Cl. The site is a surface Si atom. In the equation, * marks a group on the surface.", "molecules": ["hydrogen"], "series": [{"series": "exchange with a surface group, as the crystal changes (reaction: H₂(g) + Cl* → H* + HCl(g); face: (001)-2×1; cover of the other sites: Cl; strain: that of growth on Si; at a surface Si atom)", "what_changes": "the crystal", "here": "Si₀.₇₅Ge₀.₂₅"}, {"series": "exchange with a surface group, as the reaction changes (crystal: Si₀.₇₅Ge₀.₂₅; face: (001)-2×1; cover of the other sites: Cl; strain: that of growth on Si; at a surface Si atom)", "what_changes": "the reaction", "here": "H₂(g) + Cl* → H* + HCl(g)"}], "method": {"slab": "The slab has 7 atomic layers, and was built, before its strain, at the weighted mean of the r²SCAN+rVV10 lattice constants of Si and Ge. Its atoms are in one fixed random arrangement, apart from the site's, and other arrangements would give other values. Its lowest two layers are held, as is the underside's ending of H. The top's reconstruction and cover were chosen, and weren't tested against others. For this record DFT relaxed all but the 64 held atoms of the slab's 160 (Ge₂₇Si₈₅H₃₂Cl₁₆), in a periodic cell of 15.37 by 15.37 Å at 90° (2.36 nm²) that is 30 Å high.", "dft": "Plane-wave PAW DFT in our DFT code, with a cutoff of 510 eV (around which the plane waves fade out), the single k-point (0.25, 0.25), Gaussian smearing of 0.02 eV and a dipole correction. Each gas is one molecule in a box, at the same cutoff. Structures were converged on r²SCAN+rVV10's own forces, to 0.03 eV/Å unless a doubt says otherwise, by our optimiser, in which a learned potential only chooses the next point. Each energy is then a single point with a search for lower electronic states, magnetic ones included. The values in HSE06-D3(BJ), rev-vdW-DF2, RPBE and ωB97M-V are such single points on r²SCAN+rVV10's structures, and not those methods' own minima or saddles. RPBE has no dispersion term, so can put a state that dispersion binds, as it does a large adsorbed molecule, far too high.", "search": "Paths were searched with the potential PET-MAD (PET-MAD-S 1.6, learned from r²SCAN without spin), with D3(BJ) added. From 1 choice of reacting atoms it relaxed 112 poses with the bonds half made, tried to climb from 16 of them to saddles, and drove the bonds from 10 other starts, and found 26 paths, repeats included. 3 of the lowest paths were then tried in DFT. The record gives one that runs downhill from the gas if there is one, and otherwise the lowest, preferring those without side reactions. Each saddle has a negative curvature in DFT, and was followed down on both sides. A lower path, or another reaction altogether, may exist. Any barrier between the gas and the path's start wasn't searched for in DFT.", "clusters": "A value “on a cluster” is the slab's in ωB97M-V, plus the named method's less ωB97M-V's on H11ClGeSi3, which is cut from each structure around the reacting atoms, with H on its 9 cut bonds. A gas is its own cluster. Those runs are our DFT code's, all-electron and scalar-relativistic, with the functionals in x2c-TZVPPall with added diffuse functions, and with no counterpoise correction. CCSD(T) is on restricted Hartree–Fock orbitals, with a frozen core and frozen natural orbitals, in x2c-TZVPPall, and MP2 adds the step to x2c-QZVPPall with diffuse functions, without extrapolating. Whatever the cluster leaves out, such as most of a molecule's binding by dispersion, stays the hybrid's. As a test of the cut, the change from r²SCAN+rVV10 to ωB97M-V in the barrier differs by 0.04 eV between cluster and slab, or 2% of that value.", "zero_point_terms": "They are harmonic, from the vibrations of 7 atoms at and around the reacting bonds, with all the others held. Each is for r²SCAN+rVV10's own states, and needn't suit a method whose value is between others.", "warnings": "The optimiser's points go through the program's interface for dynamics, which can warn of a trajectory's energy whenever the search jumps to an unrelated structure. A real change of electronic state at a given structure shows against its single point, and is then listed as a doubt."}, "known_errors": ["This sort of step hasn't been checked against measurements. Where 17 of our saddles' energies from the gas were set against experiments, mostly for small molecules on silicon and metals, r²SCAN+rVV10 was off by 0.38 eV on average (70% of their mean size), and too low in 16. On the same structures the error was 0.30 eV (55%) in rev-vdW-DF2, 0.28 eV (51%) in RPBE.", "In 94 random steps of this kind, a second search with two to four times the tries found a path more than 0.1 eV lower, or one with no barrier, in 6, where barriers averaged 1.0 eV. Six slower ones hadn't ended, and neither search can find a mechanism that wasn't among its routes.", "On our structures, mostly of non-metals, VASP's single points repeated 133 of r²SCAN+rVV10's barriers to 0.008 eV on average (1% of their mean size), and 159 reaction energies to 0.012 eV (1%). A finer k-mesh moved such values by under 0.01 eV on average (under 1%), and by 0.17 eV at most.", "Energies are electronic ones, extrapolated to no smearing, with no zero-point, thermal or entropy terms and no spin–orbit coupling. They hold for this slab and coverage, and the slab's size wasn't varied for this case."], "reacting_bonds": {"site_and_mechanism": "the two bonds swap partners", "bonds_to_form": ["H161–Si11", "H162–Cl159"], "bonds_to_break": ["H161–H162", "Si11–Cl159"]}, "outcome": "One saddle was found on the path.", "values": [{"quantity": "barrier", "definition": "The energy of the saddle less that of the path's start.", "eV": {"r²SCAN+rVV10": 1.98, "CCSD(T) on a cluster": 2.18, "HSE06-D3(BJ)": 1.99, "rev-vdW-DF2": 1.94, "RPBE": 2.32, "ωB97M-V": 2.1}, "agreement": "The slab's 4 methods with dispersion span 0.16 eV, or 8% of r²SCAN+rVV10's value.", "zero_point_term_to_add_eV": {"r²SCAN+rVV10": 0.05}}, {"quantity": "saddle's energy from the gas", "definition": "The energy of the saddle less that of the reactants apart. It's negative where the saddle lies below the gas's level.", "eV": {"r²SCAN+rVV10": 1.95, "CCSD(T) on a cluster": 2.14, "HSE06-D3(BJ)": 1.94, "rev-vdW-DF2": 1.9, "RPBE": 2.33, "ωB97M-V": 2.06}, "agreement": "The slab's 4 methods with dispersion agree on the sign, and span 0.16 eV, or 8% of r²SCAN+rVV10's value. RPBE, without dispersion, has the same sign as r²SCAN+rVV10.", "zero_point_term_to_add_eV": {"r²SCAN+rVV10": 0.08}}, {"quantity": "reverse barrier", "definition": "The energy of the saddle less that of the path's end.", "eV": {"r²SCAN+rVV10": 1.36, "CCSD(T) on a cluster": 1.61, "HSE06-D3(BJ)": 1.41, "rev-vdW-DF2": 1.32, "RPBE": 1.82, "ωB97M-V": 1.51}, "agreement": "The slab's 4 methods with dispersion span 0.19 eV, or 14% of r²SCAN+rVV10's value.", "zero_point_term_to_add_eV": {"r²SCAN+rVV10": -0.03}}, {"quantity": "adsorption energy", "definition": "The energy of the path's start less that of the reactants apart. It's negative where the gas binds, before it reacts. Only places near the reacting sites were searched.", "eV": {"r²SCAN+rVV10": -0.03, "CCSD(T) on a cluster": -0.04, "HSE06-D3(BJ)": -0.05, "rev-vdW-DF2": -0.04, "RPBE": 0.01, "ωB97M-V": -0.04}, "agreement": "The slab's 4 methods with dispersion agree on the sign, and span 0.02 eV.", "zero_point_term_to_add_eV": {"r²SCAN+rVV10": 0.03}}, {"quantity": "reaction energy", "definition": "The energy of the products apart less that of the reactants apart. It's negative where the step releases energy. The surface after was relaxed from this path's end, and may not be in its lowest form.", "eV": {"r²SCAN+rVV10": 0.77, "CCSD(T) on a cluster": 0.7, "HSE06-D3(BJ)": 0.74, "rev-vdW-DF2": 0.76, "RPBE": 0.49, "ωB97M-V": 0.72}, "agreement": "The slab's 4 methods with dispersion agree on the sign, and span 0.05 eV, or 6% of r²SCAN+rVV10's value. RPBE, without dispersion, has the same sign as r²SCAN+rVV10.", "zero_point_term_to_add_eV": {"r²SCAN+rVV10": 0.08}}, {"quantity": "reaction energy before anything leaves", "definition": "The energy of the path's end less that of the reactants apart.", "eV": {"r²SCAN+rVV10": 0.6, "CCSD(T) on a cluster": 0.53, "HSE06-D3(BJ)": 0.53, "rev-vdW-DF2": 0.58, "RPBE": 0.51, "ωB97M-V": 0.55}, "agreement": "The slab's 4 methods with dispersion agree on the sign, and span 0.07 eV, or 12% of r²SCAN+rVV10's value. RPBE, without dispersion, has the same sign as r²SCAN+rVV10.", "zero_point_term_to_add_eV": {"r²SCAN+rVV10": 0.11}}, {"quantity": "desorption energy of what leaves", "definition": "The energy of the products apart less that of the path's end. It includes the surface's relaxation afterwards, and no barrier to it was searched for.", "eV": {"r²SCAN+rVV10": 0.18, "CCSD(T) on a cluster": 0.17, "HSE06-D3(BJ)": 0.21, "rev-vdW-DF2": 0.18, "RPBE": -0.02, "ωB97M-V": 0.17}, "agreement": "The slab's 4 methods with dispersion agree on the sign, and span 0.04 eV, or 22% of r²SCAN+rVV10's value.", "zero_point_term_to_add_eV": {"r²SCAN+rVV10": -0.03}}], "rate_constants": {"about": "log₁₀ of rates in s⁻¹ over one saddle at one site, by harmonic transition-state theory. Each takes its method's energies, and r²SCAN+rVV10's quantum vibrations of the atoms that the zero-point terms cover, with those under 50 cm⁻¹ raised to that. The spread is that of the methods with dispersion. It isn't the whole error, since tunnelling, other paths, anharmonic motion and the other atoms' entropy are left out. None is given where a barrier is too low for the theory, or from a molecule that the method binds by under 3kT. They haven't been checked against measurements, and aren't rates of growth or etching.", "tables": [{"of": "From the gas over the saddle. It's for a free site and an ideal gas at 1 Torr, and holds while adsorbed molecules mostly desorb again. None is given where they would mostly fill the site.", "rates": [{"celsius": 400, "log10_per_second": {"r²SCAN+rVV10": -10.6, "CCSD(T) on a cluster": -12.0, "HSE06-D3(BJ)": -10.5, "rev-vdW-DF2": -10.2, "RPBE": -13.5, "ωB97M-V": -11.4}, "spread_in_decades": 1.8}, {"celsius": 600, "log10_per_second": {"r²SCAN+rVV10": -7.2, "CCSD(T) on a cluster": -8.3, "HSE06-D3(BJ)": -7.1, "rev-vdW-DF2": -6.9, "RPBE": -9.4, "ωB97M-V": -7.8}, "spread_in_decades": 1.4}, {"celsius": 800, "log10_per_second": {"r²SCAN+rVV10": -5.0, "CCSD(T) on a cluster": -5.9, "HSE06-D3(BJ)": -5.0, "rev-vdW-DF2": -4.8, "RPBE": -6.8, "ωB97M-V": -5.5}, "spread_in_decades": 1.1}, {"celsius": 1000, "log10_per_second": {"r²SCAN+rVV10": -3.5, "CCSD(T) on a cluster": -4.3, "HSE06-D3(BJ)": -3.5, "rev-vdW-DF2": -3.3, "RPBE": -5.0, "ωB97M-V": -3.9}, "spread_in_decades": 1.0}]}, {"of": "Backwards from the path's end over the saddle. The molecule can desorb instead, so this doesn't rank gases by how readily they react.", "rates": [{"celsius": 400, "log10_per_second": {"r²SCAN+rVV10": null, "CCSD(T) on a cluster": null, "HSE06-D3(BJ)": 1.6, "rev-vdW-DF2": null, "RPBE": null, "ωB97M-V": null}}]}]}, "states": {"about": "All of these are r²SCAN+rVV10's, unless a key names another method. An atom's number is its place in the cell, and a bonded neighbour is any atom within about 1.3 times the sum of the covalent radii, which at a saddle can be a mere contact. Energies count from the surface before the step, with any arriving gas far away. An imaginary wavenumber is from DFT's curvature along a direction that the optimiser's model gave, so its size is a lower limit. Stiff vibrations are the harmonic ones above 1300 cm⁻¹, of the atoms around the reacting bonds alone. Bader's charges are left out where their basins were doubtful, and on a slab with covalent bonds between like atoms, where their signs can mislead. Löwdin's are on another scale, and are too positive by the electrons that their orbitals miss, as their mean shows. A slab's gap and edges are those of the whole thin slab at its k-points, surface states and underside included, so they aren't the material's own. Those points omit Γ, so they can overstate even the slab's gap, and serve only to compare states. Where a molecule has no bound empty level, its LUMO is a state of its box. The dipole is the whole cell's, and is positive where its positive end is on top.", "in_order": [{"state": "the surface before the step", "is": "a minimum", "lengths_Å": {"Si11–Cl159": 2.05}, "bonded_neighbours_Å": {"Si11": "Cl159 2.05, Si27 2.34, Si12 2.41, Ge23 2.38", "Cl159": "Si11 2.05"}, "loewdin_charges_e": {"Si11": 0.4, "Cl159": -0.18, "mean of all atoms": 0.04}, "gap_eV": {"r²SCAN+rVV10": 1.8, "HSE06-D3(BJ)": 2.26}, "band_edges_from_the_vacuum_eV": {"r²SCAN+rVV10": {"highest_filled": -6.32, "lowest_empty": -4.52}, "HSE06-D3(BJ)": {"highest_filled": -6.64, "lowest_empty": -4.38}}, "dipole_e_Å": -1.31}, {"state": "the arriving gas", "is": "a molecule of H₂", "lengths_Å": {"H161–H162": 0.74}, "stiff_vibrations_per_cm": [4431], "bonded_neighbours_Å": {"H161": "H162 0.74", "H162": "H161 0.74"}, "loewdin_charges_e": {"H161": 0.04, "H162": 0.04, "mean of all atoms": 0.04}, "homo_lumo_gap_eV": {"r²SCAN+rVV10": 10.91, "HSE06-D3(BJ)": 11.48}}, {"state": "the path's start", "is": "a minimum", "energy_eV": -0.03, "lengths_Å": {"H161–Si11": 5.01, "H162–Cl159": 3.57, "H161–H162": 0.74, "Si11–Cl159": 2.05}, "stiff_vibrations_per_cm": [4421], "bonded_neighbours_Å": {"Si11": "Cl159 2.05, Si27 2.34, Si12 2.41, Ge23 2.38", "Cl159": "Si11 2.05", "H161": "H162 0.74", "H162": "H161 0.74"}, "loewdin_charges_e": {"Si11": 0.4, "Cl159": -0.18, "H161": 0.04, "H162": 0.04, "mean of all atoms": 0.04}, "gap_eV": {"r²SCAN+rVV10": 1.8, "HSE06-D3(BJ)": 2.26}, "dipole_e_Å": -1.32}, {"state": "the saddle", "is": "a saddle", "energy_eV": 1.95, "lengths_Å": {"H161–Si11": 1.7, "H162–Cl159": 1.76, "H161–H162": 0.89, "Si11–Cl159": 2.62}, "angles_deg": {"H162–H161–Si11": 84, "Cl159–Si11–H161": 71, "H161–H162–Cl159": 160, "Si11–Cl159–H162": 45}, "imaginary_wavenumber_per_cm": 670, "stiff_vibrations_per_cm": [1419, 2376], "bonded_neighbours_Å": {"Si11": "H161 1.70, H162 1.84, Si27 2.31, Si12 2.41, Ge23 2.36, Cl159 2.62", "Cl159": "Si11 2.62", "H161": "H162 0.89, Si11 1.70", "H162": "H161 0.89, Si11 1.84"}, "loewdin_charges_e": {"Si11": 0.38, "Cl159": -0.41, "H161": 0.04, "H162": 0.21, "mean of all atoms": 0.04}, "gap_eV": {"r²SCAN+rVV10": 1.78, "HSE06-D3(BJ)": 2.23}, "dipole_e_Å": -1.25}, {"state": "the path's end", "is": "a minimum", "energy_eV": 0.6, "lengths_Å": {"H161–Si11": 1.49, "H162–Cl159": 1.29, "H161–H162": 2.81, "Si11–Cl159": 4.35}, "stiff_vibrations_per_cm": [2200, 2823], "bonded_neighbours_Å": {"Si11": "H161 1.49, Si27 2.34, Si12 2.40, Ge23 2.38", "Cl159": "H162 1.29", "H161": "Si11 1.49", "H162": "Cl159 1.29"}, "loewdin_charges_e": {"Si11": 0.18, "Cl159": -0.2, "H161": -0.01, "H162": 0.25, "mean of all atoms": 0.04}, "gap_eV": {"r²SCAN+rVV10": 1.82, "HSE06-D3(BJ)": 2.28}, "dipole_e_Å": -1.41}, {"state": "the surface after the step", "is": "a minimum", "lengths_Å": {"H161–Si11": 1.49}, "stiff_vibrations_per_cm": [2196], "bonded_neighbours_Å": {"Si11": "H161 1.49, Si27 2.34, Si12 2.40, Ge23 2.38", "H161": "Si11 1.49"}, "loewdin_charges_e": {"Si11": 0.18, "H161": -0.01, "mean of all atoms": 0.04}, "gap_eV": {"r²SCAN+rVV10": 1.82, "HSE06-D3(BJ)": 2.28}, "band_edges_from_the_vacuum_eV": {"r²SCAN+rVV10": {"highest_filled": -6.3, "lowest_empty": -4.48}, "HSE06-D3(BJ)": {"highest_filled": -6.61, "lowest_empty": -4.34}}, "dipole_e_Å": -1.27}, {"state": "the leaving gas", "is": "a molecule of HCl", "lengths_Å": {"H162–Cl159": 1.28}, "stiff_vibrations_per_cm": [2970], "bonded_neighbours_Å": {"Cl159": "H162 1.28", "H162": "Cl159 1.28"}, "loewdin_charges_e": {"Cl159": -0.19, "H162": 0.28, "mean of all atoms": 0.05}, "homo_lumo_gap_eV": {"r²SCAN+rVV10": 7.77, "HSE06-D3(BJ)": 8.29}}]}, "structures": {"about": "Positions in Å of the reacting groups and the atoms that hold them, with the vacuum along +z. The slab is periodic in its plane, so two bonded atoms may be printed a cell apart. The minima and saddles are r²SCAN+rVV10's.", "the path's start": "Si11 8.44 7.75 15.18; Si12 10.85 7.70 15.14; Ge23 7.78 5.81 13.96; Si27 7.82 9.62 13.92; Cl159 7.75 7.76 17.12; H161 10.18 5.88 19.50; H162 9.45 5.72 19.51", "the saddle": "Si11 8.45 7.74 15.03; Si12 10.86 7.69 15.10; Ge23 7.78 5.77 13.93; Si27 7.83 9.65 13.87; Cl159 6.05 7.92 16.07; H161 8.57 7.76 16.73; H162 7.68 7.81 16.71", "the path's end": "Si11 8.43 7.76 15.21; Si12 10.83 7.70 15.15; Ge23 7.78 5.83 13.97; Si27 7.83 9.61 13.91; Cl159 6.81 6.83 19.14; H161 7.91 7.78 16.60; H162 7.12 5.80 18.43"}, "run_times": ["relaxations with the learned potential PET-MAD and D3(BJ) (160 atoms): 29 s on 8 vCPUs (AMD EPYC).", "search for the step's paths with the learned potential PET-MAD and D3(BJ) (162 atoms): 1,883 s on 16 vCPUs (AMD EPYC).", "r²SCAN+rVV10 relaxation in our DFT code, with the learned potential PET-MAD choosing the steps, 5 runs (160 to 162 atoms): 73 to 172 s each on 16 vCPUs (AMD EPYC, Intel Xeon).", "r²SCAN+rVV10 single point in our DFT code, with a search for lower electronic states, 8 runs (160 to 162 atoms): 139 to 189 s each on 16 vCPUs (AMD EPYC).", "r²SCAN+rVV10 relaxation of a molecule in our DFT code, with the learned potential PET-MAD choosing the steps, 2 runs (2 atoms): 15 to 21 s each on 8 vCPUs (AMD EPYC).", "r²SCAN+rVV10 single point of a molecule in our DFT code, with a search for lower electronic states, 2 runs (2 atoms): 17 to 18 s each on 8 vCPUs (AMD EPYC).", "r²SCAN+rVV10 search for saddles and their ends in our DFT code, with the learned potential PET-MAD choosing the steps (162 atoms): 1,432 s on 16 vCPUs (AMD EPYC).", "rev-vdW-DF2 single point of a molecule in our DFT code, with a search for lower electronic states, 2 runs (2 atoms): 9 to 15 s each on 8 vCPUs (AMD EPYC).", "RPBE single point of a molecule in our DFT code, with a search for lower electronic states, 2 runs (2 atoms): 6 to 9 s each on 8 vCPUs (AMD EPYC).", "HSE06-D3(BJ) single point of a molecule in our DFT code, with a search for lower electronic states, 2 runs (2 atoms): 9 to 15 s each on 8 vCPUs (AMD EPYC).", "ωB97M-V single point of a molecule in our DFT code, with a search for lower electronic states, 2 runs (2 atoms): 22 to 32 s each on 8 vCPUs (AMD EPYC).", "rev-vdW-DF2 single point in our DFT code, with a search for lower electronic states (160 atoms): 145 s on 16 vCPUs (AMD EPYC).", "RPBE single point in our DFT code, with a search for lower electronic states (160 atoms): 122 s on 16 vCPUs (Intel Xeon).", "HSE06-D3(BJ) single point in our DFT code, with a search for lower electronic states (160 atoms): 26 s on one H200.", "ωB97M-V single point in our DFT code, with a search for lower electronic states (160 atoms): 98 s on one H200.", "rev-vdW-DF2 single points on 4 structures in our DFT code, with a search for lower electronic states (162 atoms): 929 s on 16 vCPUs (Intel Xeon).", "RPBE single points on 4 structures in our DFT code, with a search for lower electronic states (162 atoms): 464 s on 16 vCPUs (AMD EPYC).", "HSE06-D3(BJ) single points on 4 structures in our DFT code, with a search for lower electronic states (162 atoms): 113 s on one H200.", "ωB97M-V single points on 4 structures in our DFT code, with a search for lower electronic states (162 atoms): 391 s on one H200.", "r²SCAN+rVV10 force constants by finite differences in our DFT code, 5 runs (160 to 162 atoms): 589 to 945 s each on 16 vCPUs (AMD EPYC).", "r²SCAN+rVV10 force constants by finite differences in our DFT code, 2 runs (2 atoms): 22 to 32 s each on 8 vCPUs (AMD EPYC).", "single points of a molecule or a capped cluster in HSE06-D3(BJ), ωB97M-V, r²SCAN+rVV10, in a triple-zeta basis, in our DFT code, 7 runs (2 to 16 atoms): 5 to 13 s each on 8 vCPUs (AMD EPYC).", "CCSD(T) of a molecule or a capped cluster in a triple-zeta basis, with MP2 in a quadruple-zeta one, in our DFT code, 4 runs (14 to 16 atoms): 49 to 56 s each on 16 vCPUs (AMD EPYC).", "CCSD(T) of a molecule or a capped cluster in a triple-zeta basis, with MP2 in a quadruple-zeta one, in our DFT code, 3 runs (2 to 14 atoms): 4 to 47 s each on 8 vCPUs (AMD EPYC)."]}